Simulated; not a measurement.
{"formula": "Ge3N4", "space_group": "P6_3/m", "property": "Raman spectrum", "method": {"name": "harmonic modes at Γ, from force constants, Born charges and Raman tensors by perturbation theory in r²SCAN, with Placzek's formula for a powder's areas at 532 nm and 300 K, off resonance", "program": "The DFT code, with our own scripts for the modes, their symmetries and their areas", "known_error": "In our tests on 40 insulators, half of 110 measured Raman lines were met within 1.4%, and nine in ten within 7%; the line of largest area was the one that is measured strongest in 8 of 10 crystals (whose spectra we took from memory), and no efficiency was set against a measured one."}, "notes": ["Strongest means of largest area. Widths aren't calculated, and a narrow line may stand taller.", "The remaining notes are on the crystal's structure and ground state.", "The gap in r²SCAN is typically 20 to 30% too narrow, by our tests."], "caution": "Some of these results are doubtful; see the notes after them.", "structure": {"cell": {"a": 8.044, "c": 3.08}, "sites": [["Ge", "6h", 0.1714, 0.4063, 0.25], ["N", "2c", "1/3", "2/3", 0.25], ["N", "6h", 0.3306, 0.3028, 0.25]], "relaxed_in": "r²SCAN", "starting_structure": "a calculated one from the Materials Project"}, "values": {"lines_allowed_by_symmetry": 11, "strongest_line_cm-1": 113, "strongest_line_percent_of_area": 39, "strongest_line_efficiency_1e-9_per_cm_per_sr": 75, "total_efficiency_1e-9_per_cm_per_sr": 190, "lines": [{"frequency_cm-1": 113, "symmetry": "Ag", "area_percent_of_strongest": 100, "kinetic_energy_and_motion": "Ge 89%"}, {"frequency_cm-1": 118, "symmetry": "E2g", "area_percent_of_strongest": 15, "kinetic_energy_and_motion": "Ge 70%, N 30%"}, {"frequency_cm-1": 131, "symmetry": "E1g", "area_percent_of_strongest": 31, "kinetic_energy_and_motion": "Ge 87%"}, {"frequency_cm-1": 284, "symmetry": "E2g", "area_percent_of_strongest": 23, "kinetic_energy_and_motion": "N 52%, Ge 48%"}, {"frequency_cm-1": 321, "symmetry": "Ag", "area_percent_of_strongest": 3, "kinetic_energy_and_motion": "Ge 53%, N 47%"}, {"frequency_cm-1": 380, "symmetry": "E2g", "area_percent_of_strongest": 11, "kinetic_energy_and_motion": "Ge 71%, N 29%"}, {"frequency_cm-1": 448, "symmetry": "Ag", "area_percent_of_strongest": 13, "kinetic_energy_and_motion": "N 53%, Ge 47%"}, {"frequency_cm-1": 742, "symmetry": "E1g", "area_percent_of_strongest": 22, "kinetic_energy_and_motion": "N 87%; stretches Ge–N"}, {"frequency_cm-1": 800, "symmetry": "Ag", "area_percent_of_strongest": 18, "kinetic_energy_and_motion": "N 89%; stretches Ge–N"}, {"frequency_cm-1": 812, "symmetry": "E2g", "area_percent_of_strongest": 11, "kinetic_energy_and_motion": "N 93%; stretches Ge–N"}, {"frequency_cm-1": 900, "symmetry": "E2g", "area_percent_of_strongest": 13, "kinetic_energy_and_motion": "N 95%; stretches Ge–N"}], "optical_modes_by_where_symmetry_allows_them": {"Raman": "4Ag + 2E1g + 5E2g", "infrared": "2Au + 4E1u", "neither Raman nor infrared": "3Bg + 4Bu + 2E2u"}, "mean_electronic_permittivity": 4.77}, "ground_state": {"method": "r²SCAN", "program": "dft", "energy_above_hull_meV_per_atom": 0, "magnetic_order": "none"}, "notes_on_the_results": {"notes": ["With a least direct gap of only 2.67 eV in r²SCAN, the Raman strengths are rough, and in our test a gap of 1.2 eV gave ZnO the wrong strongest line. They grow fast as a gap narrows, so any error in the gap shows in them, and a laser of 2.33 eV that is near the real gap, or above it, gives other strengths, by resonance.", "A separate calculation of its harmonic spectrum, by frozen waves, found no imaginary mode at its own wavevectors."]}, "run_times": {"this_property": ["r²SCAN DFPT Γ-point phonons, permittivity and Born charges with their ground state (14 atoms, 144 k-points, 144-point k-mesh for the density and further k-points of its own for the field's response): 40 s on 16 vCPUs (AMD EPYC).", "r²SCAN DFPT Raman tensors and χ⁽²⁾ with their ground state (14 atoms, 72 k-points, 160-point k-mesh for the density and further k-points of its own for the field's response): 42 s on 16 vCPUs (AMD EPYC).", "Together these used 22 vCPU-minutes."]}}